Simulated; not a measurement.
{"step": "Al(CH3)Br* → AlBr* + CH3*", "face": "W(110)", "about": "Part of a network of reactions for the thermal atomic layer deposition of W on itself. The slab was cut from the crystal at rev-vdW-DF2's lattice (a = 3.172 Å), and is 6.7 Å thick, with its lowest 50% of atoms held. In rev-vdW-DF2's tests of this slab with Cl, CO and an adatom, a finer k-mesh than the energies' moved an energy of adsorption by up to 0.04 eV (2.1%), a wider cell (where the site was the same) by 0.010 eV (0.5%), and more held layers by 0.02 eV (0.8%), where the percentages are of those energies' mean size.", "method": "Plane-wave PAW DFT in our DFT code. rev-vdW-DF2 made the structures and vibrations, from starts that learned potentials proposed, and r²SCAN+rVV10, optB88-vdW and RPBE are single points on those structures. optB88-vdW is close kin to rev-vdW-DF2, so their agreement shows little, and RPBE has no dispersion, so it binds large fragments too weakly. A star marks what is adsorbed. Each fragment is alone in its cell on a clean face, where a film that grows is crowded and rough. Energies are electronic, with no zero-point energy unless they say so. The slab is W64, with its lowest 32 atoms held, in a cell of 1.14 nm² by 25 Å, with a dipole correction. Its k-mesh is 3×3 for structures and 3×3 for energies, which are extrapolated from a Gaussian smearing of 0.2 eV. Each energy had a search for lower electronic states. rev-vdW-DF2's also tested for a magnet, and the other methods have spin only where it found one. Wavenumbers are with the slab held still, so by the reduced mass the stretch of a bond to one of its atoms is too low, by up to about half where that atom is much the lighter. Reactants and products are each at their lowest found, and apart, from runs that aren't among those timed here. Atoms count as bonded within 1.22 times the sum of their covalent radii plus 0.1 Å, and hollows of different stacking aren't told apart.", "search": "The learned potential PET-MAD began 18 scans and 40 guesses with the bonds half made, and refined the lowest, which it also tried at 24 other places. Another learned potential climbed from 32 copies of the lowest tops. A second search began from a low pose of Al(CH3)Br* that DFT had relaxed, and DFT also tried pulling that apart. DFT tried 3 of the lowest paths, and a lower one may exist. Moves between sites and conformers are taken to be faster than the step. One calculator jumped between all these structures, which is the likely cause of any warning on its trajectory's energy.", "known_errors": ["Against 15 barriers of small molecules on Ru, Rh, Ir and NiAl, derived from measurements (three are those of functionals that match molecular beams, one of them RPBE), the mean absolute error was 0.41 eV (46% of the mean size) in rev-vdW-DF2, 0.50 (55%) in r²SCAN+rVV10, 0.35 (39%) in optB88-vdW and 0.16 (18%) in RPBE. On average rev-vdW-DF2 put the 7 from the gas 0.56 eV (77%) too low, the 5 splittings on the surface 0.29 eV (31%) too low and the 3 recombinations 0.28 eV (22%) too high. In rev-vdW-DF2, 29 differences between them of over 0.2 eV (0.87 on average) were 58% off, and 86% had the right sign. So rev-vdW-DF2 missed our pass mark (0.2 eV and 25%, with differences under 50% off and 85% right in sign). RPBE met it. Trends between faces are barely tested. No measured case had a halogen, a precursor or a large ligand, or was on Mo or a silicide.", "In all 26 whole reactions that were checked against tabulated enthalpies (of metal halides, carbonyls and RuO₄), all four methods put the way from the gaseous precursor to the film too far uphill, by a mean 1.6 to 1.9 eV a molecule (47% to 57% of the mean size). Their spread doesn't show this error, and how it's shared among the steps is unknown.", "A random 162 steps were searched again on PET-MAD alone, about three times as hard and from another seed. In rev-vdW-DF2 its top was over 0.1 eV lower (about 14% of a typical barrier) in 24, and that much higher in 11. Only 10 of the lower ones were converged saddles that lead to the products, and those were at most 0.5 eV lower.", "As a test of the program alone, VASP made r²SCAN+rVV10 single points on the same structures for 1099 steps of smaller fragments without spin. Its barriers differed from our DFT code's by a mean 0.004 eV (0.6% of their mean size), and by at most 0.03."], "outcome": "On the lowest proposed path DFT found no saddle, and its start relaxed straight to the products. The top is no stationary point: DFT relaxed it with its reacting coordinates held where PET-MAD's path was highest, and with springs on any other bond within the adsorbate that was about to part.", "top_above_the_reactants_eV": {"r²SCAN+rVV10": 0.44, "optB88-vdW": 0.44, "RPBE": 0.4}, "reaction_energy_eV": {"rev-vdW-DF2": -0.06, "r²SCAN+rVV10": -0.14, "optB88-vdW": -0.01, "RPBE": -0.1, "range": "0.13 eV, of values near zero (0.13 eV without RPBE)", "signs": "too near zero to tell"}, "rates": {"about": "By transition-state theory, at kT/h over the highest in free energy of the top and the two sides, with no tunnelling, diffusion or count of equivalent paths. Where two fragments meet, a constant is per site, and is to be multiplied by both coverages. The adsorbate's atoms vibrate harmonically on a rigid slab, with imaginary modes and those under 50 cm⁻¹ raised to that, which understates the entropy of what is loosely bound.", "°C": [200, 300, 400], "forward": {"rev-vdW-DF2_zero_point_change_to_the_top_eV": -0.03, "rev-vdW-DF2_prefactor_over_the_top_at_300_°C_per_s": "5.4e+11", "log10_rate_constant_per_s": {"rev-vdW-DF2": [7.5, 8.3, 8.8], "r²SCAN+rVV10": [7.4, 8.2, 8.7], "optB88-vdW": [7.4, 8.1, 8.6], "RPBE": [7.8, 8.4, 8.9], "range": [0.4, 0.3, 0.3], "range_without_RPBE": [0.1, 0.2, 0.2]}}, "backward": {"rev-vdW-DF2_zero_point_change_to_the_top_eV": 0.01, "rev-vdW-DF2_prefactor_over_the_top_at_300_°C_per_s": "6.2e+12", "log10_rate_constant_per_s": {"rev-vdW-DF2": [7.4, 8.4, 9.1], "r²SCAN+rVV10": [6.5, 7.6, 8.4], "optB88-vdW": [7.8, 8.7, 9.3], "RPBE": [7.3, 8.3, 8.9], "range": [1.3, 1.1, 0.9], "range_without_RPBE": [1.3, 1.1, 0.9]}}}, "in_rev-vdW-DF2": {"apart": {"Al(CH3)Br*": "Al to 3 W; Br to 3 W", "AlBr*": "Al to 4 W", "CH3*": "C to 3 W"}, "along_the_path": {"top": {"eV_against_the_top_on_the_structures_mesh": 0.0, "parting_Al1–C3_Å": 3.04, "bonded": "Al to 4 W; C to 2 W; H to 1 W"}, "after": {"eV_against_the_top_on_the_structures_mesh": -0.03, "parting_Al1–C3_Å": 2.93, "bonded": "Al to 4 W; C to 2 W; H to 1 W"}}, "at_the_top": {"bonds_to_the_slab_Å": {"Al1–W(s)": [2.6, 2.64, 2.85, 3.14], "C3–W(s)": [2.35, 2.37], "H6–W(s)": [2.04]}, "own_bonds_Å": {"Al1–Br2": 2.28, "C3–H4": 1.1, "C3–H5": 1.11, "C3–H6": 1.16}, "bader_charge_e": 0.04, "bader_charges_e": {"Al1": 1.28, "Br2": -0.76, "C3": -0.49, "H4": 0.05, "H5": 0.0, "H6": -0.03}, "work_function_eV": {"clean": 5.02, "with_it": 5.14}, "d_band_centre_of_the_bonded_atoms_when_clean_eV": 0.0, "largest_move_of_a_slab_atom_Å": 0.12, "wavenumbers_cm-1": "184i 27 44 110 129 177 208 277 406 466 615 718 1215 1323 1432 2414 2841 2930", "structure_Å": "Al1 0.00 0.00 2.04; Br2 -0.13 0.10 4.31; C3 -2.54 -1.67 1.95; H4 -2.20 -1.02 2.77; H5 -2.45 -2.71 2.34; H6 -3.67 -1.45 2.06; W(s) -1.17 -1.31 0.07; W(s) -1.99 1.36 0.02; W(s) 1.61 -1.26 0.06; W(s) 0.76 1.39 -0.02; W(s) -3.88 -1.23 0.04"}}, "run_times": ["a search for a fragment's poses with the learned potential PET-MAD (70 atoms): 367 s on 16 vCPUs (AMD EPYC).", "a search for a step's saddles with the learned potential PET-MAD, 2 runs (70 atoms): 624 to 802 s each on 16 vCPUs (AMD EPYC).", "rev-vdW-DF2 search for a saddle and its ends in our DFT code, with the learned potential PET-MAD choosing the steps, 4 runs (70 atoms): 576 to 4,560 s each on 16 vCPUs (AMD EPYC, Intel Xeon).", "rev-vdW-DF2 relaxation of a slab in our DFT code (64 atoms): 78 s on 16 vCPUs (Intel Xeon).", "rev-vdW-DF2 single point on a slab in our DFT code, with a search for lower electronic states, 3 runs (64 to 70 atoms): 122 to 405 s each on 16 vCPUs (AMD EPYC, Intel Xeon).", "r²SCAN+rVV10 single point on a slab in our DFT code, with a search for lower electronic states, 2 runs (64 to 70 atoms): 151 to 263 s each on 16 vCPUs (AMD EPYC, Intel Xeon).", "optB88-vdW single point on a slab in our DFT code, with a search for lower electronic states, 2 runs (64 to 70 atoms): 45 to 85 s each on 16 vCPUs (AMD EPYC).", "RPBE single point on a slab in our DFT code, with a search for lower electronic states, 2 runs (64 to 70 atoms): 29 to 157 s each on 16 vCPUs (AMD EPYC, Intel Xeon).", "searches for saddles and their ends with a learned potential, and not DFT (70 atoms): 24 s on one shared H100.", "rev-vdW-DF2 force constants of an adsorbate by finite differences in our DFT code (70 atoms): 1,460 s on 16 vCPUs (AMD EPYC)."]}